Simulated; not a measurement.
{"formula": "La4Ni3Ru", "space_group": "Pmm2", "property": "optical response and colour of a metal", "method": {"name": "r²SCAN", "program": "dft", "known_error": "In our tests on 21 metals, its reflectance near 633 nm missed the measured one by 4 percentage points in the median, but by 19 to 28 in copper, TiN and AuAl₂, and in an earlier test by 38 in VN."}, "notes": ["The spectrum is that of independent particles, without local fields or spin–orbit coupling. The free electrons' damping isn't calculated, but taken as 0.1 eV. The transitions between bands are smeared by 0.1 eV, and their lifetimes, which would smooth peaks and dips, are left out.", "A reflectance is a flat surface's at normal incidence, and the colour is that of its mirror reflection in daylight. They and ε are means over polarisations. The film is free-standing and has that mean ε, and the sunlight is AM1.5G. The sphere is far smaller than the wavelength, and a value for a range is a mean over photon energy.", "r²SCAN misplaces the f levels of La, so the transitions from or to them are unreliable.", "The lowest plasmon is taken as the first energy at which ε₁ rises through zero with an ε₂ under 2, or under 5 if that zero is sharp. The strongest peak of energy loss can lie far higher. Over 8 eV ε₁ often grazes zero, so the plasmon can be many eV wide, and another zero could have counted. Its energy hasn't been tested against measurement."], "structure": {"cell": {"a": 3.909, "b": 4.164, "c": 11.219}, "sites": [["La", "1a", 0, 0, 0], ["La", "1b", 0, 0.5, 0.2655], ["La", "1c", 0.5, 0, 0.5016], ["La", "1d", 0.5, 0.5, 0.7769], ["Ni", "1a", 0, 0, 0.7016], ["Ni", "1b", 0, 0.5, 0.5685], ["Ni", "1c", 0.5, 0, 0.2165], ["Ru", "1d", 0.5, 0.5, 0.0531]], "relaxed_in": "r²SCAN", "starting_structure": "a calculated one from the Alexandria database"}, "values": {"unscreened_plasma_energy_of_free_electrons_eV": 3.46, "least_unscreened_plasma_energy_over_polarisations_eV": 2.3, "polarisation_of_plasmon_and_onset": "along b", "lowest_plasmon_eV": 10.27, "interband_onset_eV": null, "reflectance_percent": {"450 nm": 59, "550 nm": 61, "633 nm": 61, "650 nm": 61}, "permittivity_at_633_nm": {"ε1": -2.9, "ε2": 28}, "interband_ε2": {"0.5 eV": 67, "0.75 eV": 45, "1 eV": 40, "1.25 eV": 34, "1.5 eV": 32, "2 eV": 27, "3 eV": 15, "5 eV": 6.3}, "plasmonic_quality_−ε1/ε2_at_633_nm": 0.11, "colour_CIELAB": {"L*": 82, "a*": 0, "b*": 2, "C*": 2}, "sunlight_absorbed_by_an_opaque_piece_percent": 38, "daylight_through_a_10_nm_film_percent": 18, "width_of_hyperbolic_range_eV": 0.0, "absorption_of_a_small_sphere_in_water_um2_per_um3": {"400 to 700 nm": 13, "700 to 1350 nm": 4.1}, "mean_interband_ε2_from_800_to_2500_nm": 41}, "ground_state": {"method": "r²SCAN", "program": "dft", "energy_above_hull_meV_per_atom": 41, "magnetic_order": "none"}, "notes_on_the_results": {"notes": ["The free electrons' plasma energy is 3.46 eV (3.9 along a, 4.0 along b and 2.3 along c). The plasmon is given for light polarised along b, where the crystal conducts best. With the transitions between bands, the lowest plasmon lies at 10.27 eV, where that polarisation's ε₁ rises through zero and ε₂, with the free electrons' part, is 0.91.", "For light polarised along b, the ε₂ of the transitions between bands is already over 1 at 0.3 eV, the lowest energy that is looked at, so no onset is given. A clear window, in which it stays under 1 just above the plasmon, is looked for only where the plasmon lies under 5 eV.", "At 633 nm, by axis, ε is −3.6 + 30i along a, −7.5 + 26i along b and 2.3 + 27i along c. Depending on the polarisation, it reflects 62% along a, 64% along b and 57% along c, a contrast of 6 points by the unrounded values.", "The absorption of a small sphere of it in water has no strong, clear peak between 0.5 and 5 eV, but rises to 82 μm² per μm³ by 5 eV. The sphere's plasmon needs ε₁ near −3.5 and a small ε₂.", "From 0.72 eV to 2.07 eV, ε₁ is negative for one polarisation and positive for another, and that is the widest of several such stretches. But to count as hyperbolic it has to be larger in size than ε₂ in both, and no such range is 0.05 eV wide. Within that stretch it comes nearest at 0.82 eV, where ε is 1.6 + 50i along a, −11 + 53i along b and 6.8 + 33i along c."]}, "run_times": {"this_property": ["r²SCAN single point with independent-particle optics (8 atoms, 336 k-points, 120 empty bands): 78 min on 4 vCPUs (AMD EPYC)."]}}